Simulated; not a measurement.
{"formula": "LiPt", "space_group": "P-6m2", "property": "orbital make-up of the electronic states", "method": {"name": "r²SCAN, with Löwdin's projections of the states", "program": "our DFT code", "known_error": "In our tests on 61 crystals, our DFT code and VASP agreed within 0.05 eV on a centre and 1 point on a share nine times in ten, but another choice of orbitals often changes a share by 10 to 60% of itself, and typically moves a centre by 0.1 eV, or by 0.3 for an early metal's d and 0.7 for a metal's p."}, "notes": ["Our DFT code projects the states on free atoms' orbitals, made orthogonal by Löwdin's method, and our own script averages over energy, so counts and shares are approximate.", "A shell's centre is the mean energy of the middle 80% of its filled states, over all its element's atoms, and its marks are the means around their 10% and 90% points. Its count includes its share of the bonds, so a formally empty shell has one too.", "Energies are from the Fermi level, and states are counted down to −12 eV. A shell may have gaps between its marks, so its centre is a mean and needn't be a level. Weight in a distant band can pull a mark far out, and the centre too.", "Densities of states are of both spins, and are converged to about 5%, except beside narrow peaks and in dips. Those at the Fermi level are averaged over about 0.1 eV, so beside a steep edge they take in its tail.", "The rest of the states lies in shells that aren't named, such as most elements' outer s, or in no orbital, as between the atoms. Most metals' empty p shells aren't projected on, so their neighbours' counts and shares take in part of that weight.", "These states are calculated without spin–orbit coupling, which would split Pt 5d."], "values": {"filled_shells": {"Pt 5d": {"electrons_per_atom": 9.2, "centre_eV": -3.37, "lower_mark_eV": -5.4, "upper_mark_eV": -1.4}}, "states_at_the_fermi_level_per_eV_per_atom": 0.28, "mean_states_per_eV_per_atom_in_ranges_from_the_fermi_level": {"−1.5 to 0 eV": 0.39, "−0.3 to 0 eV": 0.27, "0 to 0.3 eV": 0.29, "0 to 1.5 eV": 0.31}, "shares_at_the_fermi_level_percent": {"Pt 5d": 64, "the rest": 36}, "states_at_the_fermi_level_per_eV_per_atom_of_its_element": {"Pt 5d": 0.36}}, "structure": {"cell": {"a": 2.74, "c": 4.181}, "sites": [["Li", "1a", 0, 0, 0], ["Pt", "1d", "1/3", "2/3", 0.5]], "relaxed_in": "r²SCAN", "starting_structure": "a measured one from the Crystallography Open Database"}, "ground_state": {"method": "r²SCAN", "program": "our DFT code", "energy_above_hull_meV_per_atom": 0, "magnetic_order": "none"}, "notes_on_the_results": {"notes": ["Within 1.5 eV of the Fermi level the density of states, per eV and atom and averaged over about 0.1 eV, is highest (0.86) at −1.45 eV. Within 1.5 eV of the Fermi level it is lowest (0.26) at −0.75 eV."]}, "run_times": {"this_property": ["Our DFT code, r²SCAN single point with density of states (2 atoms, 2,025 k-points, 11,664-point k-mesh for the density of states): 9 s on 4 vCPUs (AMD EPYC)."]}}